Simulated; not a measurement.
{"formula": "SrNiSn", "space_group": "P4/nmm", "property": "optical response and colour of a metal", "method": {"name": "r²SCAN", "program": "dft", "known_error": "In our tests on 21 metals, its reflectance near 633 nm missed the measured one by 4 percentage points in the median, but by 19 to 28 in copper, TiN and AuAl₂, and in an earlier test by 38 in VN."}, "notes": ["The spectrum is that of independent particles, without local fields or spin–orbit coupling. The free electrons' damping isn't calculated, but taken as 0.1 eV. The transitions between bands are smeared by 0.1 eV, and their lifetimes, which would smooth peaks and dips, are left out.", "A reflectance is a flat surface's at normal incidence, and the colour is that of its mirror reflection in daylight. They and ε are means over polarisations. The film is free-standing and has that mean ε, and the sunlight is AM1.5G. The sphere is far smaller than the wavelength, and a value for a range is a mean over photon energy.", "The lowest plasmon is taken as the first energy at which ε₁ rises through zero with an ε₂ under 2, or under 5 if that zero is sharp. The strongest peak of energy loss can lie far higher. Over 8 eV ε₁ often grazes zero, so the plasmon can be many eV wide, and another zero could have counted. Its energy hasn't been tested against measurement."], "values": {"unscreened_plasma_energy_of_free_electrons_eV": 3.68, "least_unscreened_plasma_energy_over_polarisations_eV": 2.15, "polarisation_of_plasmon_and_onset": "across c", "lowest_plasmon_eV": 11.76, "interband_onset_eV": null, "reflectance_percent": {"450 nm": 41, "550 nm": 44, "633 nm": 48, "650 nm": 48}, "permittivity_at_633_nm": {"ε1": -1.3, "ε2": 12}, "interband_ε2": {"0.5 eV": 40, "0.75 eV": 11, "1 eV": 10, "1.25 eV": 8.9, "1.5 eV": 21, "2 eV": 12, "3 eV": 6.4, "5 eV": 5.4}, "plasmonic_quality_−ε1/ε2_at_633_nm": 0.11, "colour_CIELAB": {"L*": 72, "a*": 3, "b*": 4, "C*": 5}, "sunlight_absorbed_by_an_opaque_piece_percent": 50, "daylight_through_a_10_nm_film_percent": 42, "width_of_hyperbolic_range_eV": 0.0, "absorption_of_a_small_sphere_in_water_um2_per_um3": {"400 to 700 nm": 26, "700 to 1350 nm": 8.5}, "mean_interband_ε2_from_800_to_2500_nm": 14}, "structure": {"origin_choice": 2, "cell": {"a": 4.569, "c": 7.207}, "sites": [["Sr", "2c", 0.25, 0.25, 0.3141], ["Ni", "2a", 0.75, 0.25, 0], ["Sn", "2c", 0.25, 0.25, 0.8275]], "relaxed_in": "r²SCAN", "starting_structure": "a calculated one from the Alexandria database"}, "ground_state": {"method": "r²SCAN", "program": "dft", "energy_above_hull_meV_per_atom": 90, "magnetic_order": "none"}, "notes_on_the_results": {"notes": ["The free electrons' plasma energy is 3.68 eV (4.2 across c and 2.2 along c). The plasmon is given for light polarised across c, where the crystal conducts best. That polarisation's ε₁ first rises through zero at 1.22 eV, but with an ε₂ of 9.3 that is too damped to count as a plasmon. The lowest zero that is sharp, or has little loss, is the plasmon at 11.76 eV.", "Up to 8 eV, the mean ε₂ of the transitions between bands has local peaks of 21 at 1.5 eV, 8.5 at 4.0 eV and 6.2 at 6.0 eV. For light polarised across c, the ε₂ of the transitions between bands is already over 1 at 0.3 eV, the lowest energy that is looked at, so no onset is given. A clear window, in which it stays under 1 just above the plasmon, is looked for only where the plasmon lies under 5 eV.", "At 633 nm, by axis, ε is −2.2 + 13i across c and 0.29 + 10i along c. Depending on the polarisation, it reflects 50% across c and 42% along c, a contrast of 8 points.", "Between 0.5 and 5 eV, a small sphere of it in water absorbs with its most prominent peak at 3.44 eV, where its cross-section for each volume is 41 μm² per μm³ and ε is −0.07 + 5.2i for the polarisation that absorbs most. By 5 eV that cross-section has risen further, to 65. The sphere's plasmon needs ε₁ near −3.5 and a small ε₂.", "From 1.81 eV to 3.45 eV, ε₁ is negative for one polarisation and positive for another, and that is the widest of several such stretches. But to count as hyperbolic it has to be larger in size than ε₂ in both, and no such range is 0.05 eV wide. Within that stretch it comes nearest at 2.76 eV, where ε is −2.7 + 7.6i across c and 4.8 + 7.0i along c.", "The remaining notes are on the crystal's structure and ground state.", "Another structure of this formula, one from OQMD in space group P2_1/c, lies 50 meV per atom below the crystal."]}, "run_times": {"this_property": ["r²SCAN single point with independent-particle optics (6 atoms, 384 k-points, 192-point k-mesh for the optics, 107 bands, k·p interpolation between the k-points): 71 s on 4 vCPUs (Intel Xeon)."]}}